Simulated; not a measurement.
{"formula": "Sr5Ga2Ge", "space_group": "I4/mcm", "property": "electric field gradients and quadrupole couplings", "method": {"name": "r²SCAN", "program": "dft", "known_error": "In our tests on 74 crystals, none a known magnet or with a U, 83 quadrupole couplings lay typically 10% from the measured ones, but small ones can be far off, and in four salts with nearly degenerate d orbitals Fe's Mössbauer splittings were mostly 1.6 to 3 times too large."}, "notes": ["The gradients are for atoms at rest. Vzz is the tensor's principal value of largest size. A coupling is the size of eQVzz/h, for the isotope's tabulated quadrupole moment Q (Stone, IAEA, INDC(NDS)-0833, 2021). A site's number counts its element's sites in the structure's order.", "The gradients are those of the magnetic state, whose order, uneven filling of the orbitals or slight distortion can give a site a gradient or an asymmetry that the structure's symmetry forbids. Where it makes a site's atoms differ, the largest is given. An NQR line leaves out the hyperfine field of that order, which would split it."], "caution": "Some of these results are doubtful; see the notes after them.", "values": {"sites": {"Sr1": {"Vzz_1e21_V_per_m2": 4.96, "asymmetry": 0.0, "isotope": "87Sr", "quadrupole_coupling_size_MHz": 36.6, "highest_NQR_line_MHz": 6.09}, "Sr2": {"Vzz_1e21_V_per_m2": 2.22, "asymmetry": 0.54, "isotope": "87Sr", "quadrupole_coupling_size_MHz": 16.3, "highest_NQR_line_MHz": 2.66}, "Ga": {"Vzz_1e21_V_per_m2": -6.94, "asymmetry": 0.1, "Vzz_axis": "at right angles to c (towards a neighbouring Ga)", "isotope": "69Ga", "quadrupole_coupling_size_MHz": 28.7, "highest_NQR_line_MHz": 14.4}, "Ge": {"Vzz_1e21_V_per_m2": 1.19, "asymmetry": 0.0, "isotope": "73Ge", "quadrupole_coupling_size_MHz": 5.65, "highest_NQR_line_MHz": 0.942}}}, "structure": {"cell": {"a": 8.262, "c": 15.976}, "sites": [["Sr", "4c", 0, 0, 0], ["Sr", "16l", 0.1803, 0.6803, 0.145], ["Ga", "8h", 0.395, 0.895, 0], ["Ge", "4a", 0, 0, 0.25]], "relaxed_in": "r²SCAN", "starting_structure": "a calculated one from the Alexandria database"}, "ground_state": {"method": "r²SCAN", "program": "dft", "energy_above_hull_meV_per_atom": 39, "magnetic_order": "ferromagnetic", "kind_of_order_is_decided_in_this_method": false}, "notes_on_the_results": {"notes": ["Among the atoms of Ga, Vzz lies along 2 different directions.", "By Löwdin's projections, Ga's p orbital along the axis of Vzz holds 0.86 electrons, and the two across it 0.81 each on average. These counts move charge from anions to cations, so they compare only between sites with like neighbours, and to about 0.03 electron. In our tests an imbalance of under 0.2 electron followed the gradient poorly.", "At Sr1, Sr2 and Ge, a coarser mesh of k-points may change the gradient by up to a quarter, or by 0.04 × 10²¹ V/m² where it is small.", "The remaining notes are on the crystal's structure and ground state.", "The magnetic order is undecided, since the lowest states are too close to rank with confidence. DFT often gives a metal weak moments that the real one lacks, so this one's may not be real."]}, "run_times": {"this_property": ["r²SCAN single point with electric field gradients, 2 runs (16 atoms, spin-polarised): 40 s (200 k-points) and 62 s (392 k-points) on 16 vCPUs (AMD EPYC).", "r²SCAN single point (16 atoms, 200 k-points, spin-polarised): 37 s on 16 vCPUs (AMD EPYC).", "Together these used 37 vCPU-minutes."]}}